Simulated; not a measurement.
{"formula": "C5H5O4Cl", "space_group": "P-1", "property": "refractive index and optical absorption", "method": {"name": "r²SCAN+rVV10 by independent particles, moved to HSE06's gap, without excitons, local fields, phonons or spin–orbit coupling", "program": "dft", "known_error": "In our tests on three crystals of molecules or rare-gas atoms the refractive index was 6 to 9% too high, partly because their relaxed cells are denser than the measured ones."}, "notes": ["Local fields, which are strong in a molecule or a molecular ion, would lower the index most along its bonds, and can halve the birefringence, though they hardly changed a carbonate's.", "The onsets rest on HSE06's gap, which is too narrow in such crystals, and leave out excitons, which lower a real edge and so take back much of that error, or reverse it. In our two tests, that gap lay 0.3 and 0.4 eV above the measured edge of absorption.", "Coordinates of k are in the reciprocal axes of the conventional cell.", "The remaining notes are on the crystal's structure and ground state.", "In a crystal of molecules, the gap in r²SCAN+rVV10 was typically 35 to 45% narrower than by G₀W₀ in our tests."], "structure": {"cell": {"a": 6.695, "b": 6.772, "c": 7.283, "alpha": 88.75, "beta": 75.66, "gamma": 81.61}, "sites": [["C", "2i", 0.0271, 0.2259, 0.1779], ["C", "2i", 0.0271, 0.7358, 0.986], ["C", "2i", 0.1063, 0.7223, 0.6271], ["C", "2i", 0.2324, 0.6332, 0.9929], ["C", "2i", 0.2851, 0.8422, 0.5759], ["H", "2i", 0.0157, 0.7553, 0.5212], ["H", "2i", 0.0809, 0.2165, 0.8805], ["H", "2i", 0.1702, 0.5642, 0.6148], ["H", "2i", 0.3977, 0.5304, 0.1612], ["H", "2i", 0.4445, 0.1508, 0.5818], ["O", "2i", 0.2517, 0.5987, 0.1669], ["O", "2i", 0.2702, 0.0116, 0.6413], ["O", "2i", 0.3736, 0.5837, 0.8501], ["O", "2i", 0.4477, 0.7552, 0.4524], ["Cl", "2i", 0.2738, 0.1013, 0.1671]], "relaxed_in": "r²SCAN+rVV10", "starting_structure": "a measured one from the Crystallography Open Database"}, "values": {"refractive_index_at_long_wavelengths": 1.67, "electronic_permittivity": 2.8, "refractive_index_at_589_nm": 1.71, "refractive_index_at_589_nm_by_polarisation": {"at 23° from b": 1.56, "at 35° from c": 1.7, "at 36° from a": 1.85}, "birefringence_at_long_wavelengths": 0.254, "birefringence_at_589_nm": 0.297, "abbe_number": 27, "onset_of_direct_absorption_at_1_per_μm_eV": 4.73, "onset_above_band_gap_eV": 0.04, "onset_of_direct_absorption_at_10_per_μm_eV": 4.73, "direct_absorption_at_589_nm_per_μm": 0, "efficiency_of_an_ideal_solar_cell_0.5_μm_thick_by_direct_absorption_percent": 0.0}, "ground_state": {"method": "r²SCAN+rVV10", "program": "dft", "energy_above_hull_meV_per_atom": 188, "magnetic_order": "none"}, "notes_on_the_results": {"notes": ["Every transition is moved up by 0.92 eV, which makes the least direct gap 4.73 eV, as in HSE06. The band gap in HSE06 is 4.69 eV, and without phonons nothing is absorbed between the two.", "The transition across r²SCAN+rVV10's least direct gap, at a point near k = (−0.03, 0.28, 0.17), is allowed: its Kane energy 2|p|²/m is 1.38 eV, as a mean over polarisations.", "Some polarisation reaches 1 per μm at 4.73 eV, and at 5.52 eV all of them do, a spread of 0.79 eV. The first polarisation lies at 47° from c and the last at 7° from b, 70° apart.", "Up to 12 eV, the mean ε₂, smoothed by 0.1 eV, has 6 peaks, of which the lowest in energy and the most prominent are 4.1 at 4.8 eV, 1.1 at 6.6 eV, 2.2 at 8.2 eV and 2.3 at 10.7 eV.", "The remaining notes are on the crystal's structure and ground state.", "Its volume ends 7% smaller than in the measured structure from which it began. The calculation leaves out thermal and zero-point expansion."]}, "run_times": {"this_property": ["HSE06 single point with band energies (30 atoms, 18 k-points, bands at 8 k-points): 15 s on 16 vCPUs (AMD EPYC).", "r²SCAN+rVV10 single point with independent-particle optics (30 atoms, 60 k-points, 132 bands, k·p interpolation between the k-points): 23 s on 16 vCPUs (AMD EPYC).", "r²SCAN+rVV10 single point with independent-particle optics (30 atoms, 60 k-points, 1 k-point for the optics, 47 empty bands): 17 s on 16 vCPUs (AMD EPYC).", "Together these used 15 vCPU-minutes."]}}